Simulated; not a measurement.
{"formula": "Ba6Si2O", "space_group": "P2_1/c", "property": "magnetic ground state among collinear orders", "method": {"name": "r²SCAN", "program": "dft", "known_error": "On insulators without a U in our tests, it told rightly whether a magnet has a net moment or is an antiferromagnet in 124 of 135, missed measured ordered moments by 0.4 μB on average, and gave an order to 9 of 22 that really have none. Its competing phases and elements may have used one too. Put on one zero, their energies agreed within 0.13 meV per atom in nine of ten, but about one magnetic run in fifty ended in another state."}, "caution": "Some of these results are doubtful; see the notes after them.", "values": {"magnetic_order": "none", "kind_of_order_is_decided_in_this_method": null, "net_moment_μB_per_formula_unit": 0.0}, "structure": {"cell": {"a": 7.584, "b": 8.145, "c": 13.327, "beta": 124.56}, "sites": [["Ba", "4e", 0.1269, 0.1999, 0.4437], ["Ba", "4e", 0.2406, 0.6788, 0.4472], ["Ba", "4e", 0.3412, 0.0317, 0.2386], ["Si", "4e", 0.2249, 0.0735, 0.7498], ["O", "2a", 0, 0, 0]], "relaxed_in": "r²SCAN", "starting_structure": "a calculated one from the Alexandria database"}, "ground_state": {"method": "r²SCAN", "program": "dft", "energy_above_hull_meV_per_atom": null}, "notes_on_the_results": {"notes": ["No lower state came from starting with parallel spins.", "In r²SCAN, a gap as narrow as this crystal's is often half the real one, or less."]}}